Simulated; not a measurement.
{"formula": "LaIrGa6", "space_group": "P4/mmm", "property": "plasma frequency and Fermi velocity", "method": {"name": "r²SCAN", "program": "The DFT code and BoltzTraP2 26.3.1", "known_error": "In our tests on 28 metals, its plasma frequencies missed the measured ones by 13% in the median and were mostly too high, most of all in the magnets Fe and FeSn, at 1.7 and 2.6 times the measured."}, "notes": ["BoltzTraP2 interpolated the bands from 324 irreducible k-points. The sums over the Fermi surface are at 300 K, without spin–orbit coupling. The plasma frequency is Drude's, unscreened. All electrons are taken to have one mean free path λ, which isn't calculated. Correlations that make electrons heavier are left out."], "structure": {"cell": {"a": 4.321, "c": 8.086}, "sites": [["La", "1a", 0, 0, 0], ["Ir", "1b", 0, 0, 0.5], ["Ga", "2h", 0.5, 0.5, 0.1499], ["Ga", "4i", 0, 0.5, 0.333]], "relaxed_in": "r²SCAN", "starting_structure": "a calculated one from the Open Quantum Materials Database"}, "values": {"plasma_frequency_eV": 4.94, "rms_fermi_velocity_1e5_m_per_s": 7.21, "resistivity_times_mean_free_path_1e-16_ohm_m2": 15.3, "lowest_plasma_frequency_eV": 4.24, "highest_plasma_frequency_eV": 5.25, "resistivity_times_mean_free_path_along_best_axis_1e-16_ohm_m2": 13.3, "resistivity_times_mean_free_path_along_worst_axis_1e-16_ohm_m2": 21.9}, "ground_state": {"method": "r²SCAN", "program": "dft", "energy_above_hull_meV_per_atom": 3, "magnetic_order": "none"}, "notes_on_the_results": {"notes": ["The plasma frequency is 5.25 eV in the ab plane and 4.24 along c, with a root mean square of 4.94. On their own k-mesh, these sums have 0.34 states per eV and atom at the Fermi level.", "The resistivity times λ is 13.3 × 10⁻¹⁶ Ω m² in the ab plane and 21.9 along c, with a harmonic mean of 15.3."]}, "run_times": {"this_property": ["r²SCAN single point with band energies, 2 runs (8 atoms, 294 k-points): 14 s (bands at 60 k-points) and 19 s (bands at 140 k-points) on 4 vCPUs (AMD EPYC).", "r²SCAN single point with band energies, 3 runs (8 atoms, 294 k-points): from 12 s (bands at 320 k-points) to 14 s (bands at 324 k-points) on 16 vCPUs, summing to 38 s.", "BoltzTraP2, band interpolation and Boltzmann transport, 3 runs (8 atoms, 5 bands): from 10 s (60 irreducible k-points) to 12 s (324 irreducible k-points) on 4 vCPUs (Intel Xeon), summing to 33 s.", "Together these used 15 vCPU-minutes."]}}